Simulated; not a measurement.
{"formula": "AgVS2", "space_group": "P6_3/mmc", "property": "orbital make-up of the electronic states", "method": {"name": "r²SCAN, with Löwdin's projections of the states", "program": "our DFT code", "known_error": "In our tests on 61 crystals, our DFT code and VASP agreed within 0.05 eV on a centre and 1 point on a share nine times in ten, but another choice of orbitals often changes a share by 10 to 60% of itself, and typically moves a centre by 0.1 eV, or by 0.3 for an early metal's d and 0.7 for a metal's p."}, "notes": ["Our DFT code projects the states on free atoms' orbitals, made orthogonal by Löwdin's method, and our own script averages over energy, so counts and shares are approximate.", "A shell's centre is the mean energy of the middle 80% of its filled states, over all its element's atoms, and its marks are the means around their 10% and 90% points. Its count includes its share of the bonds, so a formally empty shell has one too.", "Energies are from the Fermi level, and states are counted down to −12 eV, or −17 for V 3d and S 3p. A shell may have gaps between its marks, so its centre is a mean and needn't be a level. Weight in a distant band can pull a mark far out, and the centre too.", "Densities of states are of both spins, and are converged to about 5%, except beside narrow peaks and in dips. Those at the Fermi level are averaged over about 0.1 eV, so beside a steep edge they take in its tail.", "The rest of the states lies in shells that aren't named, such as most elements' outer s, or in no orbital, as between the atoms. Most metals' empty p shells aren't projected on, so their neighbours' counts and shares take in part of that weight.", "The remaining notes are on the crystal's structure and ground state.", "r²SCAN can give a metal moments that are too large, or that the real one lacks, and can choose the wrong order."], "caution": "The crystal's structure or ground state is in some doubt; see the notes after the results.", "values": {"filled_shells": {"Ag 4d": {"electrons_per_atom": 9.8, "centre_eV": -4.77, "lower_mark_eV": -6.0, "upper_mark_eV": -3.5}, "V 3d": {"electrons_per_atom": 3.9, "centre_eV": -2.4, "lower_mark_eV": -6.8, "upper_mark_eV": -0.4}, "S 3p": {"electrons_per_atom": 4.6, "centre_eV": -4.19, "lower_mark_eV": -6.7, "upper_mark_eV": -2.2}}, "states_at_the_fermi_level_per_eV_per_atom": 0.036, "mean_states_per_eV_per_atom_in_ranges_from_the_fermi_level": {"−1.5 to 0 eV": 0.33, "−0.3 to 0 eV": 0.34, "0 to 0.3 eV": 0.032, "0 to 1.5 eV": 0.39}, "shares_at_the_fermi_level_percent": {"V 3d": 78, "S 3p": 12, "Ag 4d": 1, "the rest": 9}, "states_at_the_fermi_level_per_eV_per_atom_of_its_element": {"Ag 4d": 0.001, "V 3d": 0.11, "S 3p": 0.009}}, "structure": {"cell": {"a": 3.246, "c": 15.316}, "sites": [["Ag", "2a", 0, 0, 0], ["V", "2c", "1/3", "2/3", 0.25], ["S", "4e", 0, 0, 0.1565]], "relaxed_in": "r²SCAN", "starting_structure": "a calculated one, made by putting other elements into a structure from the Materials Project or the Crystallography Open Database and relaxing it with the learned potential PET-OMat"}, "ground_state": {"method": "r²SCAN", "program": "our DFT code", "energy_above_hull_meV_per_atom": 6, "magnetic_order": "antiferromagnetic"}, "notes_on_the_results": {"notes": ["Within 1.5 eV of the Fermi level the density of states, per eV and atom and averaged over about 0.1 eV, is highest (0.88) at +1.25 eV. Within 1.5 eV of the Fermi level it is lowest (0.023) at +0.10 eV.", "The remaining notes are on the crystal's structure and ground state.", "Learned potentials relaxed some other structures of this formula and put them higher, and DFT didn't calculate them, so one may still be lower.", "In its magnetic order, a distortion strains the crystal by up to 0.4% and shifts atoms by up to 0.06 Å, which is averaged out in the structure that is given.", "The ground state's bands, in r²SCAN, touch or overlap only slightly, and that functional can close a real gap."]}, "run_times": {"this_property": ["Our DFT code, r²SCAN single point with density of states (16 atoms, 231 k-points, 1,200-point k-mesh for the density of states, spin-polarised): 1.8 min on 16 vCPUs (AMD EPYC)."]}}